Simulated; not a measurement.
{"material": "amorphous Si₅₃B₄₇ oxynitride with 46% N", "nominal_atomic_percent": {"B": 19.3, "N": 27.11, "O": 31.82, "Si": 21.77}, "how_its_cells_were_made": "The learned potential PET-MAD-S 1.6 cooled 6 melts of about 101 atoms (starting temperature 3700 to 4500 K) at 100 to 120 K/ps, with its pressure corrected to DFT's, to 45% of their starting temperature, and then to 300 K in a few ps. VASP, in r²SCAN+rVV10 without spin, then relaxed each glass's atoms and volume at 0 K. Springs kept the hot anions from pairing. So fast a quench leaves more disorder than a real glass has, and the composition may really crystallise or unmix.", "cell": "Number 6 of 6. One cell's values scatter about the glass's.", "atoms_in_the_cell": {"B": 19, "N": 27, "O": 32, "Si": 22}, "structure": {"method": "A learned potential's quench, last relaxed in r²SCAN+rVV10 by our DFT code.", "cubic_cell_side_angstrom": 10.714, "positions_angstrom": {"B": [[7.91, 1.85, 8.35], [3.42, 2.42, 3.24], [5.28, 3.33, 1.96], [5.61, 10.67, 0.27], [2.89, 4.72, 2.69], [9.4, 5.93, 6.84], [1.47, 10.41, 5.01], [1.24, 1.8, 3.47], [3.22, 6.29, 4.64], [1.37, 8.82, 0.71], [8.36, 1.59, 5.87], [4.89, 8.14, 2.4], [1.64, 3.0, 9.91], [8.77, 4.13, 8.35], [1.26, 7.79, 4.35], [8.98, 0.44, 3.7], [6.73, 10.45, 8.74], [4.95, 7.58, 8.41], [2.78, 8.2, 8.66]], "N": [[3.94, 3.59, 2.6], [4.21, 9.31, 2.88], [0.52, 7.49, 3.12], [1.95, 6.75, 5.19], [8.58, 5.52, 7.99], [4.05, 0.91, 8.26], [5.74, 10.0, 9.69], [7.71, 3.22, 8.83], [4.67, 3.68, 9.02], [7.58, 2.66, 5.37], [1.68, 10.0, 1.5], [2.21, 2.68, 4.04], [1.5, 4.65, 2.19], [7.05, 5.49, 4.42], [5.51, 3.58, 0.59], [0.65, 1.88, 2.15], [0.99, 0.49, 3.94], [9.18, 5.19, 5.63], [3.81, 1.01, 3.05], [9.69, 10.07, 2.93], [6.37, 7.32, 8.27], [4.14, 0.09, 0.43], [1.97, 2.95, 8.55], [3.67, 2.47, 6.4], [2.14, 0.48, 6.01], [3.83, 7.31, 9.22], [2.64, 2.92, 0.25]], "O": [[10.57, 6.19, 0.73], [4.45, 6.35, 5.27], [6.96, 9.89, 7.5], [8.65, 7.4, 9.86], [6.36, 0.13, 3.65], [8.9, 7.88, 1.67], [6.58, 0.45, 1.08], [8.58, 1.44, 7.22], [0.11, 8.72, 0.14], [4.76, 7.7, 1.1], [6.54, 7.94, 5.57], [5.76, 7.43, 3.17], [6.17, 2.61, 2.69], [3.25, 5.88, 3.32], [8.94, 0.59, 5.05], [7.34, 0.89, 9.13], [10.34, 6.94, 6.82], [1.83, 7.8, 7.8], [1.3, 9.03, 4.95], [0.8, 2.95, 6.15], [8.43, 1.36, 2.83], [8.83, 7.67, 4.23], [9.6, 5.39, 2.99], [2.76, 9.49, 9.12], [10.01, 3.61, 8.11], [0.4, 3.25, 10.51], [1.42, 5.2, 7.39], [2.23, 7.76, 0.57], [6.81, 5.38, 9.97], [3.54, 5.44, 0.37], [4.71, 10.57, 5.56], [4.64, 8.51, 7.36]], "Si": [[0.29, 5.9, 2.29], [0.44, 0.13, 2.38], [8.74, 6.06, 4.2], [6.87, 1.17, 2.51], [1.21, 3.21, 1.24], [4.79, 10.59, 3.92], [3.97, 3.93, 10.63], [6.31, 3.84, 9.75], [3.34, 10.49, 1.88], [7.74, 4.23, 5.38], [1.25, 6.69, 6.78], [5.9, 6.76, 4.62], [7.6, 6.45, 9.05], [2.15, 2.22, 5.65], [6.26, 8.51, 7.03], [4.05, 10.42, 9.47], [0.8, 3.71, 7.56], [3.66, 2.63, 8.11], [9.67, 8.38, 3.01], [3.74, 0.68, 6.58], [3.63, 7.03, 0.17], [9.72, 7.53, 0.33]]}}, "density": {"method": "The volume that VASP's r²SCAN+rVV10 gave after the learned potential's quench.", "known_error": "It was 4% from the measured density (root mean square) in 45 oxide glasses and dense films.", "g_per_cm3": 2.31}, "thermal_conductivity": {"method": "Calculated by the harmonic theory of Allen and Feldman, in r²SCAN+rVV10 without spin, by our plane-wave PAW DFT code. That relaxed the cell's atoms again at its volume, to 0.003 eV/Å, and found its force constants by perturbation theory, at 500 eV and Γ. They were interpolated to 4×4×4 wavevectors, with the long-ranged forces of the Born charges. A mode's diffusivity sums its couplings to the others by the heat flux, and we gave that sum's delta function a Gaussian's standard deviation of 2 meV, which is four spacings of the lower half of the modes. The modes have Bose–Einstein statistics, and the structure is frozen at every temperature. Anharmonicity, the long free paths of sound waves, any electrons' heat and a film's interfaces are left out.", "known_error": "It usually reads low, and it failed its check on films. For about 55 bulk oxide glasses at room temperature, it gave a median 0.8 of the measured value, and 0.65 to 1.1 for eight in ten. About a quarter of those were measured as diffusivities, which we multiplied by our own heat capacities. For 19 oxide and nitride films the median was 0.8 too, but that range was 0.5 to 1.6, and it predicted the changes between one laboratory's films no better than assuming none. In–Zn and In–Ga–Zn oxides read 0.45 to 0.75, and no oxide of Hf or Zr could be checked. Other temperatures are nearly unchecked, and the cold values can be much lower still, as Si₃N₄'s was at 100 K.", "at_300_k_w_per_m_k": 0.926, "along_x_y_and_z_at_300_k_w_per_m_k": [0.824, 0.894, 1.06], "by_temperature_w_per_m_k": {"100 K": 0.397, "150 K": 0.589, "200 K": 0.732, "250 K": 0.841, "300 K": 0.926, "400 K": 1.05, "500 K": 1.13, "600 K": 1.18}}, "dielectric_response": {"method": "Perturbation theory in r²SCAN+rVV10 by our DFT code, on a shifted 2×2×2 mesh, with the ions' part from the harmonic modes at Γ. One soft mode can dominate that part in a cell.", "known_error": "These weren't themselves checked against measurements. In 356 oxide cells both constants were a median 2% above those of a method in VASP, whose static constant erred by about 25% against measured oxides. That one was 1.6 to 1.8 times too high for five of nine films with much La or Zr, and only 0.4 to 0.6 of the four highest measured constants, those of Nb₂O₅, SrTa₂O₆, LaLuO₃ and a bismuth borate.", "electronic_dielectric_constant": 2.8, "static_dielectric_constant": 4.77, "mean_born_charges_e": {"B": 2.13, "N": -1.98, "O": -1.74, "Si": 3.12}}, "run_times": ["r²SCAN+rVV10 relaxation, perturbation theory with a field and Allen–Feldman sums in our DFT code (100 atoms): 369 s on 16 vCPUs (AMD EPYC)."]}